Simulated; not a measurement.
{"formula": "C4H14B5NO11", "space_group": "P-1", "property": "electric field gradients and quadrupole couplings", "method": {"name": "r²SCAN+rVV10", "program": "dft", "known_error": "In our tests on 74 crystals, 83 quadrupole couplings of various elements lay typically 10% from the measured ones, and within 25% four times in five, though small ones can be far off."}, "notes": ["The gradients are for atoms at rest. Vzz is the tensor's principal value of largest size. A coupling is the size of eQVzz/h, for the isotope's tabulated quadrupole moment Q (Stone, IAEA, INDC(NDS)-0833, 2021). A site's number counts its element's sites in the structure's order.", "Our tests had no ²H, and no ¹⁴N in a molecule. Where water or a CH₃, NH₃ or NH₄ group turns, a measured coupling is an average, and can be far smaller.", "The remaining notes are on the crystal's structure and ground state.", "In a crystal of molecules, the gap in r²SCAN+rVV10 was typically 35 to 45% narrower than by G₀W₀ in our tests."], "caution": "Some of these results are doubtful; see the notes after them.", "structure": {"cell": {"a": 8.666, "b": 8.909, "c": 9.193, "alpha": 73.85, "beta": 78.65, "gamma": 64.27}, "sites": [["C", "2i", 0.002, 0.132, 0.2853], ["C", "2i", 0.0684, 0.6812, 0.795], ["C", "2i", 0.1514, 0.27, 0.0075], ["C", "2i", 0.2294, 0.0804, 0.075], ["H", "2i", 0.0163, 0.6113, 0.7514], ["H", "2i", 0.0193, 0.8808, 0.5918], ["H", "2i", 0.0557, 0.9383, 0.7491], ["H", "2i", 0.1108, 0.3482, 0.5212], ["H", "2i", 0.1726, 0.2913, 0.8839], ["H", "2i", 0.2083, 0.6259, 0.7749], ["H", "2i", 0.1747, 0.0123, 0.034], ["H", "2i", 0.2102, 0.3373, 0.0464], ["H", "2i", 0.2387, 0.9249, 0.2951], ["H", "2i", 0.2533, 0.1088, 0.2835], ["H", "2i", 0.2877, 0.1389, 0.6776], ["H", "2i", 0.3685, 0.0258, 0.0506], ["H", "2i", 0.3671, 0.6047, 0.4279], ["H", "2i", 0.4421, 0.6605, 0.929], ["B", "2i", 0.0712, 0.6445, 0.313], ["B", "2i", 0.2779, 0.6494, 0.1006], ["B", "2i", 0.3388, 0.3888, 0.3038], ["B", "2i", 0.4118, 0.734, 0.5418], ["B", "2i", 0.4573, 0.9127, 0.6639], ["O", "2i", 0.0294, 0.6605, 0.9546], ["O", "2i", 0.0841, 0.2721, 0.6142], ["O", "2i", 0.1351, 0.7369, 0.1903], ["O", "2i", 0.1586, 0.4719, 0.3612], ["O", "2i", 0.3175, 0.7215, 0.4461], ["O", "2i", 0.332, 0.7379, 0.971], ["O", "2i", 0.3531, 0.8874, 0.5848], ["O", "2i", 0.3686, 0.4777, 0.1489], ["O", "2i", 0.3829, 0.2108, 0.3049], ["O", "2i", 0.4048, 0.0635, 0.7054], ["O", "2i", 0.4454, 0.4009, 0.4043], ["N", "2i", 0.191, 0.0532, 0.2437]], "relaxed_in": "r²SCAN+rVV10", "starting_structure": "a measured one from the Crystallography Open Database"}, "values": {"sites": {"C1": {"Vzz_1e21_V_per_m2": 3.78, "asymmetry": 0.2}, "C2": {"Vzz_1e21_V_per_m2": 3.55, "asymmetry": 0.34}, "C3": {"Vzz_1e21_V_per_m2": 3.74, "asymmetry": 0.32}, "C4": {"Vzz_1e21_V_per_m2": 3.89, "asymmetry": 0.18}, "H1": {"Vzz_1e21_V_per_m2": 2.54, "asymmetry": 0.05, "isotope": "2H", "quadrupole_coupling_size_MHz": 0.176, "highest_NQR_line_MHz": 0.134}, "H2": {"Vzz_1e21_V_per_m2": 2.71, "asymmetry": 0.06, "isotope": "2H", "quadrupole_coupling_size_MHz": 0.188, "highest_NQR_line_MHz": 0.143}, "H3": {"Vzz_1e21_V_per_m2": 2.67, "asymmetry": 0.07, "isotope": "2H", "quadrupole_coupling_size_MHz": 0.185, "highest_NQR_line_MHz": 0.142}, "H4": {"Vzz_1e21_V_per_m2": 3.01, "asymmetry": 0.11, "isotope": "2H", "quadrupole_coupling_size_MHz": 0.208, "highest_NQR_line_MHz": 0.161}, "H5": {"Vzz_1e21_V_per_m2": 2.75, "asymmetry": 0.07, "isotope": "2H", "quadrupole_coupling_size_MHz": 0.19, "highest_NQR_line_MHz": 0.146}, "H6": {"Vzz_1e21_V_per_m2": 2.73, "asymmetry": 0.07, "isotope": "2H", "quadrupole_coupling_size_MHz": 0.189, "highest_NQR_line_MHz": 0.145}, "H7": {"Vzz_1e21_V_per_m2": 2.68, "asymmetry": 0.08, "isotope": "2H", "quadrupole_coupling_size_MHz": 0.185, "highest_NQR_line_MHz": 0.142}, "H8": {"Vzz_1e21_V_per_m2": 2.55, "asymmetry": 0.06, "isotope": "2H", "quadrupole_coupling_size_MHz": 0.176, "highest_NQR_line_MHz": 0.135}, "H9": {"Vzz_1e21_V_per_m2": 2.69, "asymmetry": 0.04, "isotope": "2H", "quadrupole_coupling_size_MHz": 0.186, "highest_NQR_line_MHz": 0.141}, "H10": {"Vzz_1e21_V_per_m2": 2.43, "asymmetry": 0.02, "isotope": "2H", "quadrupole_coupling_size_MHz": 0.168, "highest_NQR_line_MHz": 0.127}, "H11": {"Vzz_1e21_V_per_m2": 3.39, "asymmetry": 0.07, "isotope": "2H", "quadrupole_coupling_size_MHz": 0.234, "highest_NQR_line_MHz": 0.18}, "H12": {"Vzz_1e21_V_per_m2": 2.78, "asymmetry": 0.07, "isotope": "2H", "quadrupole_coupling_size_MHz": 0.192, "highest_NQR_line_MHz": 0.147}, "H13": {"Vzz_1e21_V_per_m2": 3.07, "asymmetry": 0.11, "isotope": "2H", "quadrupole_coupling_size_MHz": 0.212, "highest_NQR_line_MHz": 0.165}, "H14": {"Vzz_1e21_V_per_m2": 3.27, "asymmetry": 0.1, "isotope": "2H", "quadrupole_coupling_size_MHz": 0.226, "highest_NQR_line_MHz": 0.175}, "B1": {"Vzz_1e21_V_per_m2": 2.54, "asymmetry": 0.16, "Vzz_axis": "at 89° to its shortest bond (to O)", "isotope": "11B", "quadrupole_coupling_size_MHz": 2.5, "highest_NQR_line_MHz": 1.25}, "B2": {"Vzz_1e21_V_per_m2": 2.54, "asymmetry": 0.3, "Vzz_axis": "at 89° to its shortest bond (to O)", "isotope": "11B", "quadrupole_coupling_size_MHz": 2.49, "highest_NQR_line_MHz": 1.26}, "B3": {"Vzz_1e21_V_per_m2": -0.31, "asymmetry": 0.65, "Vzz_axis": "at 44° to its shortest bond (to O)", "isotope": "11B", "quadrupole_coupling_size_MHz": 0.3, "highest_NQR_line_MHz": 0.16}, "B4": {"Vzz_1e21_V_per_m2": 2.53, "asymmetry": 0.14, "Vzz_axis": "at 90° to its shortest bond (to O)", "isotope": "11B", "quadrupole_coupling_size_MHz": 2.49, "highest_NQR_line_MHz": 1.25}, "B5": {"Vzz_1e21_V_per_m2": 2.55, "asymmetry": 0.31, "Vzz_axis": "at 89° to its shortest bond (to O)", "isotope": "11B", "quadrupole_coupling_size_MHz": 2.5, "highest_NQR_line_MHz": 1.27}, "O1": {"Vzz_1e21_V_per_m2": -19.6, "asymmetry": 0.84, "isotope": "17O", "quadrupole_coupling_size_MHz": 12.1, "highest_NQR_line_MHz": 3.28}, "O2": {"Vzz_1e21_V_per_m2": 9.46, "asymmetry": 0.43, "isotope": "17O", "quadrupole_coupling_size_MHz": 5.86, "highest_NQR_line_MHz": 1.7}, "O3": {"Vzz_1e21_V_per_m2": 8.16, "asymmetry": 0.37, "isotope": "17O", "quadrupole_coupling_size_MHz": 5.05, "highest_NQR_line_MHz": 1.48}, "O4": {"Vzz_1e21_V_per_m2": 7.89, "asymmetry": 0.37, "isotope": "17O", "quadrupole_coupling_size_MHz": 4.89, "highest_NQR_line_MHz": 1.43}, "O5": {"Vzz_1e21_V_per_m2": 9.56, "asymmetry": 0.42, "isotope": "17O", "quadrupole_coupling_size_MHz": 5.92, "highest_NQR_line_MHz": 1.72}, "O6": {"Vzz_1e21_V_per_m2": 10.0, "asymmetry": 0.3, "isotope": "17O", "quadrupole_coupling_size_MHz": 6.21, "highest_NQR_line_MHz": 1.83}, "O7": {"Vzz_1e21_V_per_m2": 8.07, "asymmetry": 0.35, "isotope": "17O", "quadrupole_coupling_size_MHz": 4.99, "highest_NQR_line_MHz": 1.46}, "O8": {"Vzz_1e21_V_per_m2": 8.16, "asymmetry": 0.36, "isotope": "17O", "quadrupole_coupling_size_MHz": 5.05, "highest_NQR_line_MHz": 1.48}, "O9": {"Vzz_1e21_V_per_m2": 8.32, "asymmetry": 0.59, "isotope": "17O", "quadrupole_coupling_size_MHz": 5.15, "highest_NQR_line_MHz": 1.46}, "O10": {"Vzz_1e21_V_per_m2": 10.2, "asymmetry": 0.31, "isotope": "17O", "quadrupole_coupling_size_MHz": 6.29, "highest_NQR_line_MHz": 1.85}, "O11": {"Vzz_1e21_V_per_m2": 7.79, "asymmetry": 0.3, "isotope": "17O", "quadrupole_coupling_size_MHz": 4.82, "highest_NQR_line_MHz": 1.42}, "N": {"Vzz_1e21_V_per_m2": -2.07, "asymmetry": 0.82, "isotope": "14N", "quadrupole_coupling_size_MHz": 1.03, "highest_NQR_line_MHz": 0.979}}}, "ground_state": {"method": "r²SCAN+rVV10", "program": "dft", "energy_above_hull_meV_per_atom": 78, "magnetic_order": "none"}, "notes_on_the_results": {"notes": ["By Löwdin's projections, B1's p orbital along the axis of Vzz holds 0.52 electrons, and the two across it 0.60 each on average; B2's p orbital along the axis of Vzz holds 0.52 electrons, and the two across it 0.60 each on average; B5's p orbital along the axis of Vzz holds 0.52 electrons, and the two across it 0.60 each on average. These counts move charge from anions to cations, so they compare only between sites with like neighbours, and to about 0.03 electron. In our tests an imbalance of under 0.2 electron followed the gradient poorly.", "Where the asymmetry is near 1, Vzz's sign and axis say little."]}, "run_times": {"this_property": ["r²SCAN+rVV10 single point with electric field gradients (70 atoms, 80 k-points): 33 s on 16 vCPUs (AMD EPYC).", "r²SCAN+rVV10 single point (70 atoms, 80 k-points): 66 s on 16 vCPUs (Intel Xeon).", "Together these used 26 vCPU-minutes."]}}